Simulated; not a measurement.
{"formula": "Sr3Ag2In7", "space_group": "R-3m", "property": "plasma frequency and Fermi velocity", "method": {"name": "r²SCAN", "program": "The DFT code and BoltzTraP2 26.3.1", "known_error": "In our tests on 28 metals, its plasma frequencies missed the measured ones by 13% in the median and were mostly too high, most of all in the magnets Fe and FeSn, at 1.7 and 2.6 times the measured."}, "notes": ["BoltzTraP2 interpolated the bands from 1513 irreducible k-points. The sums over the Fermi surface are at 300 K, without spin–orbit coupling. The plasma frequency is Drude's, unscreened. All electrons are taken to have one mean free path λ, which isn't calculated. Correlations that make electrons heavier are left out."], "values": {"plasma_frequency_eV": 4.97, "rms_fermi_velocity_1e5_m_per_s": 7.87, "resistivity_times_mean_free_path_1e-16_ohm_m2": 16.7, "lowest_plasma_frequency_eV": 3.99, "highest_plasma_frequency_eV": 5.4, "resistivity_times_mean_free_path_along_best_axis_1e-16_ohm_m2": 14.6, "resistivity_times_mean_free_path_along_worst_axis_1e-16_ohm_m2": 23.3}, "structure": {"cell": {"a": 6.213, "c": 28.804}, "sites": [["Sr", "3a", 0, 0, 0], ["Sr", "6c", 0, 0, 0.1421], ["Ag", "6c", 0, 0, 0.3363], ["In", "3b", 0, 0, 0.5], ["In", "18h", 0.1626, 0.8374, 0.2543]], "relaxed_in": "r²SCAN", "starting_structure": "a calculated one from the Alexandria database"}, "ground_state": {"method": "r²SCAN", "program": "dft", "energy_above_hull_meV_per_atom": 58, "magnetic_order": "none"}, "notes_on_the_results": {"notes": ["The plasma frequency is 5.40 eV in the ab plane and 3.99 along c, with a root mean square of 4.97. On their own k-mesh, these sums have 0.41 states per eV and atom at the Fermi level.", "The resistivity times λ is 14.6 × 10⁻¹⁶ Ω m² in the ab plane and 23.3 along c, with a harmonic mean of 16.7."]}, "run_times": {"this_property": ["r²SCAN single point with band energies, 9 runs (12 atoms, 196 k-points): from 10 s (bands at 35 k-points) to 77 s (bands at 1,513 k-points) on 16 vCPUs (AMD EPYC), summing to 4.2 min.", "BoltzTraP2, band interpolation and Boltzmann transport, 5 runs (12 atoms): from 6 s (5 bands, 35 irreducible k-points) to 20 s (6 bands, 1,513 irreducible k-points) on 4 vCPUs (Intel Xeon), summing to 51 s.", "Together these used 70 vCPU-minutes."]}}